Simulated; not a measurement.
{"formula": "Rb2K3NaCl6", "space_group": "C2/m", "property": "band gap", "method": {"name": "HSE06, without phonons or spin–orbit coupling, but for the values that name the coupling", "program": "dft"}, "values": {"band_gap_eV": 6.38, "gap_type": "direct", "valence_top_at": "Γ", "conduction_bottom_at": "Γ", "least_direct_gap_eV": 6.38, "band_gap_with_spin_orbit_eV": 6.34}, "structure": {"cell": {"a": 7.686, "b": 13.288, "c": 7.611, "beta": 109.7}, "sites": [["Rb", "4g", 0, 0.1663, 0], ["K", "2c", 0, 0, 0.5], ["K", "4h", 0, 0.3302, 0.5], ["Na", "2b", 0, 0.5, 0], ["Cl", "4i", 0.2764, 0, 0.2457], ["Cl", "8j", 0.2386, 0.3449, 0.2501]], "relaxed_in": "r²SCAN+rVV10", "starting_structure": "a calculated one from the Alexandria database"}, "ground_state": {"method": "r²SCAN+rVV10", "program": "dft", "energy_above_hull_meV_per_atom": 26, "band_gap_eV": 5.6, "magnetic_order": "none"}, "notes_on_the_results": {"notes": ["The gap with spin–orbit coupling is HSE06's, less the 0.04 eV that the coupling takes from the gap in r²SCAN on this structure."], "on_the_method": {"known_error": "In our tests on 19 halides to which it gave over 6 eV, HSE06 was 2 eV narrower than the measured gap on average."}}, "run_times": {"this_property": ["HSE06 single point with band energies (12 atoms, 20 k-points, bands at 3 k-points): 23 s on 16 vCPUs (Intel Xeon).", "r²SCAN single point, 2 runs (12 atoms): 8 s (3×3×3 k-mesh) and 36 s (5×5×5 k-mesh) on 4 vCPUs (Intel Xeon).", "r²SCAN single point with band energies (12 atoms, 3×3×3 k-mesh, bands at 72 k-points): 8 s on 16 vCPUs (Intel Xeon).", "r²SCAN single point with band energies (12 atoms, 3×3×3 k-mesh, bands at 5 k-points): 16 s on 4 vCPUs (Intel Xeon).", "r²SCAN+SOC single point with band energies (12 atoms, 3×3×3 k-mesh, with a search for the band edges over many further k-points): 12 s on 16 vCPUs (Intel Xeon).", "Together these used 15 vCPU-minutes.", "Of these, the runs added for a study of the band edges with spin–orbit coupling (methods run: r²SCAN, r²SCAN+SOC) used 9.3 vCPU-minutes.", "A calculation may also rest on runs that weren't added for it."]}}